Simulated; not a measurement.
{"series": "Binding of C₅H₁₀NO₂S⁻, to give M(III) with 1 × L-methioninate, at a net charge of +2", "what_changes": "the element M", "about": "These values are gathered from the members' own records, and the series may have further members that aren't given here. A pair of members is compared in the methods that have both. The methods disagree on it if two put it in opposite orders, each by more than any stated margin, and it's otherwise too close to tell if one is within that margin. Signs are counted likewise. A percentage is null where the mean size is within the margin. Agreement between methods doesn't show that they're right.", "quantities": [{"quantity": "log₁₀ K of binding, with 12 outer waters", "methods_and_checks": ["Single points in def2-TZVPD and SMD water, with any CCSD(T) in a local approximation (DLPNO) and near its basis limit, on B3LYP-D4's structures and vibrations of the lowest forms that a learned potential proposed, at 25 °C. Any CCSD(T) has ωB97M-V's outer waters. All methods share their arrangements, which scatter by about 6 kJ/mol a solute, so small differences between members may be chance. Against 553 binding constants that were measured, or follow from measured constants, ωB97M-V's values with 12 outer waters were 2.5 powers of ten off on average (50% of their mean size), with a mean error of +1.8. The other methods' average misses were: PBE0-D3(BJ) 3.3, r²SCAN-D4 2.9, CCSD(T) 2.5 (on 131). Between like-charged cases that differ only in the ion or the ligand, the 2741 changes were off by 67% of their measured mean size, and 92% of the 1754 of a power of ten or more had the right sign. Within one oxidation state, the 2708 changes were off by 67% of their measured mean size, and 92% of the 1736 of a power of ten or more had the right sign. The check of ωB97M-V, whose marks were 2 powers of ten, 50% and 85%, was missed."], "members": [{"member": "Fe", "note": "[Fe(H₂O)₆]³⁺ + C₅H₁₀NO₂S⁻ ⇌ [Fe(C₅H₁₁NO₂S)(OH)(H₂O)₄]²⁺ + H₂O.", "ωB97M-V": 9.1, "PBE0-D3(BJ)": 10.3, "r²SCAN-D4": 9.9}, {"member": "Ga", "note": "[Ga(H₂O)₆]³⁺ + C₅H₁₀NO₂S⁻ ⇌ [Ga(C₅H₁₀NO₂S)(H₂O)₄]²⁺ + 2 H₂O.", "ωB97M-V": 9.0, "PBE0-D3(BJ)": 11.5, "r²SCAN-D4": 9.4}, {"member": "Ru", "note": "[Ru(H₂O)₆]³⁺ + C₅H₁₀NO₂S⁻ ⇌ [Ru(C₅H₁₀NO₂S)(H₂O)₃]²⁺ + 3 H₂O.", "ωB97M-V": 19.2, "PBE0-D3(BJ)": 24.1, "r²SCAN-D4": 22.5}, {"member": "In", "note": "[In(H₂O)₆]³⁺ + C₅H₁₀NO₂S⁻ ⇌ [In(C₅H₁₀NO₂S)(H₂O)₄]²⁺ + 2 H₂O.", "ωB97M-V": 7.6, "PBE0-D3(BJ)": 8.0, "r²SCAN-D4": 7.8}], "agreement": {"margin": 0.5, "all methods": {"on_each_member's_sign": {"agree": 4, "disagree": 0}, "on_each_pair's_order": {"agree": 5, "disagree": 0, "too_close_to_tell": 1}}, "PBE0-D3(BJ) against ωB97M-V": {"on_each_member's_sign": {"agree": 4, "disagree": 0}, "on_each_pair's_order": {"agree": 5, "disagree": 0, "too_close_to_tell": 1}, "mean_difference": 2.25, "mean_absolute_difference_as_percent_of_the_mean_size": 20.0, "mean_absolute_difference_in_changes_between_members_as_percent_of_their_mean_size": 42.4}, "r²SCAN-D4 against ωB97M-V": {"on_each_member's_sign": {"agree": 4, "disagree": 0}, "on_each_pair's_order": {"agree": 5, "disagree": 0, "too_close_to_tell": 1}, "mean_difference": 1.18, "mean_absolute_difference_as_percent_of_the_mean_size": 10.5, "mean_absolute_difference_in_changes_between_members_as_percent_of_their_mean_size": 27.8}}}, {"quantity": "log₁₀ K of binding, with no outer waters", "methods_and_checks": ["Single points in def2-TZVPD and SMD water, with any CCSD(T) in a local approximation (DLPNO) and near its basis limit, on B3LYP-D4's structures and vibrations of the lowest forms that a learned potential proposed, at 25 °C. Each species' form was chosen by ωB97M-V, allowing for outer waters, and so needn't be its lowest without them, or in another method. Against 553 binding constants that were measured, or follow from measured constants, ωB97M-V's values with no outer waters were 9.3 powers of ten off on average (185% of their mean size), with a mean error of +9.3. The other methods' average misses were: PBE0-D3(BJ) 10.0, r²SCAN-D4 10.1, LC-ωPBE-D3(BJ) 10.4, CCSD(T) 9.1 (on 188). Between like-charged cases that differ only in the ion or the ligand, the 2741 changes were off by 121% of their measured mean size, and 93% of the 1754 of a power of ten or more had the right sign. Within one oxidation state, the 2708 changes were off by 120% of their measured mean size, and 93% of the 1736 of a power of ten or more had the right sign. The check of ωB97M-V, whose marks were 2 powers of ten, 50% and 85%, was missed."], "members": [{"member": "Fe", "note": "[Fe(H₂O)₆]³⁺ + C₅H₁₀NO₂S⁻ ⇌ [Fe(C₅H₁₁NO₂S)(OH)(H₂O)₄]²⁺ + H₂O.", "ωB97M-V": 22.6, "PBE0-D3(BJ)": 25.1, "r²SCAN-D4": 26.0, "LC-ωPBE-D3(BJ)": 24.7}, {"member": "Ga", "note": "[Ga(H₂O)₆]³⁺ + C₅H₁₀NO₂S⁻ ⇌ [Ga(C₅H₁₀NO₂S)(H₂O)₄]²⁺ + 2 H₂O.", "ωB97M-V": 21.7, "PBE0-D3(BJ)": 23.8, "r²SCAN-D4": 22.5, "LC-ωPBE-D3(BJ)": 23.9}, {"member": "Ru", "note": "[Ru(H₂O)₆]³⁺ + C₅H₁₀NO₂S⁻ ⇌ [Ru(C₅H₁₀NO₂S)(H₂O)₃]²⁺ + 3 H₂O.", "ωB97M-V": 37.3, "PBE0-D3(BJ)": 41.9, "r²SCAN-D4": 41.9, "LC-ωPBE-D3(BJ)": 40.8}, {"member": "In", "note": "[In(H₂O)₆]³⁺ + C₅H₁₀NO₂S⁻ ⇌ [In(C₅H₁₀NO₂S)(H₂O)₄]²⁺ + 2 H₂O.", "ωB97M-V": 18.0, "PBE0-D3(BJ)": 19.7, "r²SCAN-D4": 19.1, "LC-ωPBE-D3(BJ)": 19.7}], "agreement": {"margin": 0.5, "all methods": {"on_each_member's_sign": {"agree": 4, "disagree": 0}, "on_each_pair's_order": {"agree": 6, "disagree": 0}}, "PBE0-D3(BJ) against ωB97M-V": {"on_each_member's_sign": {"agree": 4, "disagree": 0}, "on_each_pair's_order": {"agree": 6, "disagree": 0}, "mean_difference": 2.73, "mean_absolute_difference_as_percent_of_the_mean_size": 10.9, "mean_absolute_difference_in_changes_between_members_as_percent_of_their_mean_size": 15.5}, "r²SCAN-D4 against ωB97M-V": {"on_each_member's_sign": {"agree": 4, "disagree": 0}, "on_each_pair's_order": {"agree": 6, "disagree": 0}, "mean_difference": 2.48, "mean_absolute_difference_as_percent_of_the_mean_size": 9.9, "mean_absolute_difference_in_changes_between_members_as_percent_of_their_mean_size": 23.3}, "LC-ωPBE-D3(BJ) against ωB97M-V": {"on_each_member's_sign": {"agree": 4, "disagree": 0}, "on_each_pair's_order": {"agree": 6, "disagree": 0}, "mean_difference": 2.37, "mean_absolute_difference_as_percent_of_the_mean_size": 9.5, "mean_absolute_difference_in_changes_between_members_as_percent_of_their_mean_size": 9.4}}}, {"quantity": "the product's shortest bond from the centre to that ligand, in Å", "methods_and_checks": ["B3LYP-D4 in C-PCM water, with no outer waters. Each species' form was chosen by ωB97M-V, allowing for outer waters, and so needn't be its lowest without them, or in another method."], "members": [{"member": "Fe", "note": "In [Fe(C₅H₁₁NO₂S)(OH)(H₂O)₄]²⁺.", "B3LYP-D4": 2.052}, {"member": "Ga", "note": "In [Ga(C₅H₁₀NO₂S)(H₂O)₄]²⁺.", "B3LYP-D4": 1.931}, {"member": "Ru", "note": "In [Ru(C₅H₁₀NO₂S)(H₂O)₃]²⁺.", "B3LYP-D4": 1.974}, {"member": "In", "note": "In [In(C₅H₁₀NO₂S)(H₂O)₄]²⁺.", "B3LYP-D4": 2.242}]}]}